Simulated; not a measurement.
{"formula": "LiNpO2(AsO4)", "space_group": "P-1", "property": "refractive index and optical absorption", "method": {"name": "r²SCAN by independent particles, moved to HSE06's gap, without excitons, local fields, phonons or spin–orbit coupling", "program": "dft", "known_error": "We have no test on magnets, and in our tests on 54 other crystals with direct gaps over 1.2 eV, it missed the refractive index measured below the gap by 3% on average."}, "notes": ["Spin–orbit coupling, which is left out, splits a partly filled f shell, and may change the gap and this spectrum markedly.", "The onsets share the error of HSE06's gap. We have no test on such magnets, and in our tests on four magnetic dioxides of actinides HSE06 missed the measured gap by 0.3 eV on average.", "Coordinates of k are in the reciprocal axes of the conventional cell.", "The remaining notes are on the crystal's structure and ground state.", "A partly filled 5f shell has several states in r²SCAN, and a calculation can end in one that is up to 0.1 eV per atom above the lowest, with another gap and another ranking of the magnetic orders.", "The ground state's moments on neptunium are the spins alone, without the orbital moments that spin–orbit coupling brings. The real moments on neptunium, and their order, may be quite different, or they may vanish.", "r²SCAN puts the filled 5f levels of neptunium too high and the empty ones too low, so the real gap may be much wider than r²SCAN's, as it was by 1.5 to 2 eV in our tests of three dioxides.", "With spin–orbit coupling a gap in r²SCAN is usually too narrow, so it needn't be nearer the real one than the gap without.", "r²SCAN can choose the wrong magnetic order, or give one to a crystal that really has none."], "caution": "Some of these results are doubtful; see the notes after them.", "structure": {"cell": {"a": 5.021, "b": 5.329, "c": 10.024, "alpha": 89.64, "beta": 82.79, "gamma": 75.1}, "sites": [["Li", "2i", 0.0473, 0.5593, 0.229], ["Np", "1a", 0, 0, 0], ["Np", "1h", 0.5, 0.5, 0.5], ["As", "2i", 0.4177, 0.9815, 0.2579], ["O", "2i", 0.1809, 0.5056, 0.6008], ["O", "2i", 0.1911, 0.1703, 0.163], ["O", "2i", 0.2348, 0.6958, 0.0192], ["O", "2i", 0.2701, 0.1465, 0.8347], ["O", "2i", 0.2876, 0.7411, 0.3269], ["O", "2i", 0.4634, 0.1702, 0.3809]], "relaxed_in": "r²SCAN", "starting_structure": "a guess, made by putting other elements into another crystal's structure, and relaxing or resizing it with learned potentials"}, "values": {"refractive_index_at_long_wavelengths": 1.77, "electronic_permittivity": 3.12, "refractive_index_at_589_nm": 1.79, "refractive_index_at_589_nm_by_polarisation": {"at 42° from a": 1.77, "at 27° from b": 1.79, "at 48° from c": 1.82}, "birefringence_at_long_wavelengths": 0.045, "birefringence_at_589_nm": 0.042, "abbe_number": 41, "onset_of_direct_absorption_at_1_per_μm_eV": 5.07, "onset_above_band_gap_eV": 1.27, "onset_of_direct_absorption_at_10_per_μm_eV": 5.46, "direct_absorption_at_589_nm_per_μm": 0, "efficiency_of_an_ideal_solar_cell_0.5_μm_thick_by_direct_absorption_percent": 0.0}, "ground_state": {"method": "r²SCAN", "program": "dft", "energy_above_hull_meV_per_atom": 0, "magnetic_order": "ferromagnetic", "kind_of_order_is_decided_in_this_method": false}, "notes_on_the_results": {"notes": ["Every transition is moved up by 2.49 eV, which makes the least direct gap 3.80 eV, as in HSE06. That is also its band gap.", "The transition across r²SCAN's least direct gap, at the zone-boundary point k = (0, 0.5, −0.5), is forbidden or nearly so: its Kane energy 2|p|²/m is under 0.01 eV. No transition at that point up to 3.0 eV higher has a mean Kane energy of 1 eV.", "Direct absorption that is under 1 per μm, but can still matter in a thick piece, begins at the least direct gap of 3.80 eV.", "Some polarisation reaches 1 per μm at 4.04 eV, but from 4.07 to 5.03 eV none does, and only at 5.14 eV do they all. The first polarisation lies at 39° from b and the last at 30° from a, 87° apart. In between, the strongest absorption falls back to 0.00 per μm, at 4.60 eV.", "Up to 11 eV, the mean ε₂, smoothed by 0.1 eV, has peaks of 1.8 at 5.6 eV, 1.8 at 6.2 eV and 3.7 at 10.0 eV.", "The shift exceeds the gap that it corrects, so the strength of the absorption near the edge is uncertain. Where that absorption is strong, the index is uncertain too, even at long wavelengths. In a magnet one shift for all transitions is crude, and those within an ion's own shell, which colour many such crystals, are missing. With Np, spin–orbit coupling could lower the edge by anything from almost nothing to about 1.2 eV, and no value from this spectrum is corrected for that. If p, d or f levels of Np form a band edge, spin–orbit coupling mixes them, which can brighten a weak or forbidden transition, though not one that parity forbids, and can shrink the spread between polarisations. r²SCAN misplaces the f levels of Np, so the transitions from or to them are unreliable.", "A weaker band lies below the main absorption, and the onset at 1 per μm may be either's.", "The remaining notes are on the crystal's structure and ground state.", "The magnetic order is undecided, since the lowest states are too close to rank with confidence.", "The gap depends on the order: in r²SCAN and on the same k-points, another state, with opposed spins and no net moment, has a gap that is 0.13 eV wider."]}, "run_times": {"this_property": ["HSE06 single point with band energies, 2 runs (18 atoms, 24 k-points, bands at 4 k-points, spin-polarised): 3.2 to 4.8 min each on 16 vCPUs (Intel Xeon).", "PBEsol+U single point, 2 runs (18 atoms, 12 k-points, spin-polarised): 13 to 89 s each on 4 vCPUs (Intel Xeon).", "PBEsol+U search for the lowest filling of the orbitals (18 atoms, 12 k-points, spin-polarised, light settings): 65 s on 4 vCPUs (Intel Xeon).", "r²SCAN single point with independent-particle optics, 2 runs (18 atoms, 168 k-points, spin-polarised): 3.1 min (1 k-point for the optics, 48 empty bands) and 15 min (79 empty bands, k·p interpolation between the k-points) on 16 vCPUs (Intel Xeon).", "Together these used 7.3 vCPU-hours."]}}